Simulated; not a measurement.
{"formula": "TiCo2Pt", "space_group": "P4/mmm", "property": "magnetic ground state among collinear orders", "method": {"name": "r²SCAN", "program": "dft", "known_error": "On metals of V to Ni other than oxides and halides in our tests, it told rightly whether a magnet has a net moment or is an antiferromagnet in 82 of 96, made strong magnets' net moments 14% too large on average, and gave moments to 13 of 22 that have no magnetic order. Its competing phases and elements may have used any of our builds. Put on one zero, their energies agreed within 0.13 meV per atom in nine of ten, but about one magnetic run in fifty ended in another state."}, "notes": ["The moments are spins alone, and a site's is that within a sphere whose radius is about 0.4 of its atom's shortest bond.", "The values with spin–orbit coupling rest on a further run, with no atom moved and the spins started along c. All the others leave it out.", "Moments that are too large can reverse the polarisation's sign, as they do in iron.", "r²SCAN puts the magnetic metals Cr, Fe and Co too low in energy beside many of their compounds, so one that has been made can seem unstable, most of all where that element is among its competing phases.", "In our tests r²SCAN made most magnetic metals' net moments too large, a few by over half. A weak moment can be several times too large, and even a large one may not be real."], "caution": "Some of these results are doubtful; see the notes after them.", "values": {"magnetic_order": "ferrimagnetic", "kind_of_order_is_decided_in_this_method": true, "net_moment_μB_per_formula_unit": 1.85, "magnetisation_T": 0.42, "site_moments_μB": {"Ti": -0.59, "Co": 1.44}, "spin_polarisation_at_fermi_level_percent": -90, "with_spin_orbit": {"sizes_of_spin_moments_μB": {"Ti": 0.58, "Co": 1.44}, "net_spin_moment_μB_per_formula_unit": 1.86}, "without_it_on_the_same_k_points": {"sizes_of_spin_moments_μB": {"Ti": 0.59, "Co": 1.44}, "net_spin_moment_μB_per_formula_unit": 1.85}, "list_of_orders": [{"order": "the ground state's order (spins opposed in none of the Co–Co pairs at 2.61 Å, all of the Co–Ti pairs at 2.65 Å, none of the Co–Co pairs at 3.69 Å and none at 3.80 Å)", "energy_meV_per_magnetic_atom": 0}, {"order": "spins opposed in none of the Co–Co pairs at 2.61 Å, none at 3.69 Å and all at 3.80 Å (no moment on Ti)", "energy_meV_per_magnetic_atom": 55}, {"order": "spins opposed in half of the Co–Co pairs at 2.61 Å, all at 3.69 Å and none at 3.80 Å (no moment on Ti)", "energy_meV_per_magnetic_atom": 107}, {"order": "spins opposed in all of the Co–Co pairs at 2.61 Å, none at 3.69 Å and all at 3.80 Å (no moment on Ti)", "energy_meV_per_magnetic_atom": 141}]}, "structure": {"cell": {"a": 3.692, "c": 3.787}, "sites": [["Ti", "1a", 0, 0, 0], ["Co", "2e", 0, 0.5, 0.5], ["Pt", "1c", 0.5, 0.5, 0]], "relaxed_in": "r²SCAN", "starting_structure": "a calculated one from the Alexandria database"}, "ground_state": {"method": "r²SCAN", "program": "dft", "energy_above_hull_meV_per_atom": 10}, "notes_on_the_results": {"notes": ["By their coarse meshes of k-points, the list's energies can be several meV off.", "The polarisation is averaged over about 0.1 eV, and is negative since it favours the minority spin.", "This is the lowest state found from ten collinear starts. The list's distances and energies, per Co, are from rougher runs with fewer k-points, on the structure relaxed from parallel spins. Some spins of a parallel start turned over by themselves, so there is no relaxed parallel state to compare with. The list leaves out further states, from +112 up."]}}